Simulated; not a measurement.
{"formula": "Mg2GeSiN4", "space_group": "Pmn2_1", "property": "shifts of the vibrations at Γ with pressure", "method": {"name": "harmonic modes at Γ, from force constants by perturbation theory in r²SCAN, in cells with 2% less and more volume, with the shape and atoms relaxed", "program": "The DFT code, with our own scripts for the modes and their slopes", "known_error": "In our tests on 14 insulators without moments, half of 62 measured slopes, all under 10 cm⁻¹ per GPa, were met within 0.4, and nine in ten within 1.1."}, "notes": ["A Grüneisen parameter is −d ln ν/d ln V, and a slope is that times the frequency over the bulk modulus, both at zero pressure and 0 K.", "In our tests, two codes' Grüneisen parameters differed by up to 0.15 for lines above 170 cm⁻¹, and mostly by up to 0.4 for those from 90 to 150, and none under 90 was compared. For a line near 90 cm⁻¹ that pressure softens fast, they were −5.9 and −4.4.", "Polar modes are taken at their transverse frequencies.", "The remaining notes are on the crystal's structure and ground state.", "The gap in r²SCAN is typically 20 to 30% too narrow, by our tests."], "structure": {"cell": {"a": 6.137, "b": 5.701, "c": 5.083}, "sites": [["Mg", "4b", 0.2497, 0.1688, 0], ["Ge", "2a", 0, 0.3494, 0.4904], ["Si", "2a", 0, 0.657, 0.99], ["N", "2a", 0, 0.377, 0.1261], ["N", "2a", 0, 0.6393, 0.6487], ["N", "4b", 0.2395, 0.8121, 0.0858]], "relaxed_in": "r²SCAN", "starting_structure": "a calculated one from the Alexandria database"}, "values": {"highest_mode_slope_cm-1_per_GPa": 4.9, "highest_mode_gruneisen_parameter": 0.98, "least_gruneisen_parameter_of_modes_from_50_cm-1": -0.5, "modes": [{"frequency_cm-1": 168, "symmetry": "A2", "allowed_in": "Raman", "gruneisen_parameter": -0.5, "slope_cm-1_per_GPa": -0.5, "kinetic_energy_and_motion": "Ge 63%, N 18%"}, {"frequency_cm-1": 191, "symmetry": "A1", "allowed_in": "Raman and infrared", "gruneisen_parameter": 0.07, "slope_cm-1_per_GPa": 0.1, "kinetic_energy_and_motion": "Ge 66%, Mg 17%, N 17%"}, {"frequency_cm-1": 205, "symmetry": "A2", "allowed_in": "Raman", "gruneisen_parameter": -0.22, "slope_cm-1_per_GPa": -0.3, "kinetic_energy_and_motion": "Mg 65%, N 25%"}, {"frequency_cm-1": 217, "symmetry": "B2", "allowed_in": "Raman and infrared", "gruneisen_parameter": 0.3, "slope_cm-1_per_GPa": 0.4, "kinetic_energy_and_motion": "Ge 77%"}, {"frequency_cm-1": 246, "symmetry": "A2", "allowed_in": "Raman", "gruneisen_parameter": 0.98, "slope_cm-1_per_GPa": 1.4, "kinetic_energy_and_motion": "Mg 90%"}, {"frequency_cm-1": 255, "symmetry": "B1", "allowed_in": "Raman and infrared", "gruneisen_parameter": 0.13, "slope_cm-1_per_GPa": 0.2, "kinetic_energy_and_motion": "Mg 49%, Ge 35%, N 15%"}, {"frequency_cm-1": 264, "symmetry": "A1", "allowed_in": "Raman and infrared", "gruneisen_parameter": 0.17, "slope_cm-1_per_GPa": 0.3, "kinetic_energy_and_motion": "Si 30%, Mg 30%, N 27%"}, {"frequency_cm-1": 292, "symmetry": "B1", "allowed_in": "Raman and infrared", "gruneisen_parameter": 1.15, "slope_cm-1_per_GPa": 1.9, "kinetic_energy_and_motion": "Mg 85%"}, {"frequency_cm-1": 294, "symmetry": "B2", "allowed_in": "Raman and infrared", "gruneisen_parameter": 0.57, "slope_cm-1_per_GPa": 1.0, "kinetic_energy_and_motion": "Mg 56%, Si 24%, N 19%"}, {"frequency_cm-1": 307, "symmetry": "A1", "allowed_in": "Raman and infrared", "gruneisen_parameter": 0.92, "slope_cm-1_per_GPa": 1.6, "kinetic_energy_and_motion": "Mg 51%, Ge 39%"}, {"frequency_cm-1": 322, "symmetry": "B1", "allowed_in": "Raman and infrared", "gruneisen_parameter": 1.14, "slope_cm-1_per_GPa": 2.1, "kinetic_energy_and_motion": "Mg 93%"}, {"frequency_cm-1": 331, "symmetry": "B2", "allowed_in": "Raman and infrared", "gruneisen_parameter": 0.55, "slope_cm-1_per_GPa": 1.0, "kinetic_energy_and_motion": "Ge 53%, Mg 22%"}, {"frequency_cm-1": 333, "symmetry": "A2", "allowed_in": "Raman", "gruneisen_parameter": 1.17, "slope_cm-1_per_GPa": 2.2, "kinetic_energy_and_motion": "Mg 75%, N 18%"}, {"frequency_cm-1": 382, "symmetry": "A1", "allowed_in": "Raman and infrared", "gruneisen_parameter": 0.77, "slope_cm-1_per_GPa": 1.7, "kinetic_energy_and_motion": "Mg 56%, Si 20%"}, {"frequency_cm-1": 397, "symmetry": "B2", "allowed_in": "Raman and infrared", "gruneisen_parameter": 0.96, "slope_cm-1_per_GPa": 2.2, "kinetic_energy_and_motion": "Mg 80%"}, {"frequency_cm-1": 401, "symmetry": "A2", "allowed_in": "Raman", "gruneisen_parameter": 0.9, "slope_cm-1_per_GPa": 2.1, "kinetic_energy_and_motion": "Si 39%, N 31%, Mg 17%"}, {"frequency_cm-1": 430, "symmetry": "B2", "allowed_in": "Raman and infrared", "gruneisen_parameter": 1.24, "slope_cm-1_per_GPa": 3.1, "kinetic_energy_and_motion": "Mg 35%, N 31%, Si 29%"}, {"frequency_cm-1": 436, "symmetry": "A1", "allowed_in": "Raman and infrared", "gruneisen_parameter": 1.22, "slope_cm-1_per_GPa": 3.0, "kinetic_energy_and_motion": "Mg 45%, N 27%, Ge 16%"}, {"frequency_cm-1": 446, "symmetry": "B1", "allowed_in": "Raman and infrared", "gruneisen_parameter": 1.0, "slope_cm-1_per_GPa": 2.6, "kinetic_energy_and_motion": "Si 42%, Ge 24%, N 22%"}, {"frequency_cm-1": 465, "symmetry": "A1", "allowed_in": "Raman and infrared", "gruneisen_parameter": 1.51, "slope_cm-1_per_GPa": 4.0, "kinetic_energy_and_motion": "Mg 55%, Si 25%"}, {"frequency_cm-1": 472, "symmetry": "B2", "allowed_in": "Raman and infrared", "gruneisen_parameter": 1.71, "slope_cm-1_per_GPa": 4.6, "kinetic_energy_and_motion": "Mg 57%, Si 21%, N 20%"}, {"frequency_cm-1": 481, "symmetry": "B1", "allowed_in": "Raman and infrared", "gruneisen_parameter": 1.36, "slope_cm-1_per_GPa": 3.8, "kinetic_energy_and_motion": "N 98%"}, {"frequency_cm-1": 490, "symmetry": "A2", "allowed_in": "Raman", "gruneisen_parameter": 1.71, "slope_cm-1_per_GPa": 4.8, "kinetic_energy_and_motion": "N 86%"}, {"frequency_cm-1": 525, "symmetry": "A1", "allowed_in": "Raman and infrared", "gruneisen_parameter": 1.35, "slope_cm-1_per_GPa": 4.1, "kinetic_energy_and_motion": "N 64%, Si 20%"}, {"frequency_cm-1": 539, "symmetry": "A2", "allowed_in": "Raman", "gruneisen_parameter": 1.37, "slope_cm-1_per_GPa": 4.2, "kinetic_energy_and_motion": "N 74%, Mg 25%"}, {"frequency_cm-1": 555, "symmetry": "B2", "allowed_in": "Raman and infrared", "gruneisen_parameter": 1.02, "slope_cm-1_per_GPa": 3.2, "kinetic_energy_and_motion": "N 71%"}, {"frequency_cm-1": 557, "symmetry": "B1", "allowed_in": "Raman and infrared", "gruneisen_parameter": 1.35, "slope_cm-1_per_GPa": 4.3, "kinetic_energy_and_motion": "N 77%, Mg 18%"}, {"frequency_cm-1": 570, "symmetry": "A2", "allowed_in": "Raman", "gruneisen_parameter": 1.68, "slope_cm-1_per_GPa": 5.5, "kinetic_energy_and_motion": "N 88%; stretches Ge–N"}, {"frequency_cm-1": 597, "symmetry": "B1", "allowed_in": "Raman and infrared", "gruneisen_parameter": 1.44, "slope_cm-1_per_GPa": 4.9, "kinetic_energy_and_motion": "N 85%; stretches Ge–N"}, {"frequency_cm-1": 626, "symmetry": "B1", "allowed_in": "Raman and infrared", "gruneisen_parameter": 1.28, "slope_cm-1_per_GPa": 4.6, "kinetic_energy_and_motion": "N 88%"}, {"frequency_cm-1": 627, "symmetry": "B2", "allowed_in": "Raman and infrared", "gruneisen_parameter": 1.27, "slope_cm-1_per_GPa": 4.6, "kinetic_energy_and_motion": "N 86%"}, {"frequency_cm-1": 639, "symmetry": "A1", "allowed_in": "Raman and infrared", "gruneisen_parameter": 1.18, "slope_cm-1_per_GPa": 4.3, "kinetic_energy_and_motion": "N 77%; stretches Ge–N"}, {"frequency_cm-1": 650, "symmetry": "A1", "allowed_in": "Raman and infrared", "gruneisen_parameter": 1.29, "slope_cm-1_per_GPa": 4.8, "kinetic_energy_and_motion": "N 93%; stretches Ge–N"}, {"frequency_cm-1": 659, "symmetry": "B2", "allowed_in": "Raman and infrared", "gruneisen_parameter": 1.19, "slope_cm-1_per_GPa": 4.5, "kinetic_energy_and_motion": "N 77%, Si 17%"}, {"frequency_cm-1": 681, "symmetry": "A2", "allowed_in": "Raman", "gruneisen_parameter": 1.09, "slope_cm-1_per_GPa": 4.3, "kinetic_energy_and_motion": "N 88%"}, {"frequency_cm-1": 696, "symmetry": "B1", "allowed_in": "Raman and infrared", "gruneisen_parameter": 1.59, "slope_cm-1_per_GPa": 6.3, "kinetic_energy_and_motion": "N 70%, Si 29%; stretches Si–N"}, {"frequency_cm-1": 712, "symmetry": "A2", "allowed_in": "Raman", "gruneisen_parameter": 1.49, "slope_cm-1_per_GPa": 6.1, "kinetic_energy_and_motion": "N 62%, Si 38%; stretches Si–N"}, {"frequency_cm-1": 716, "symmetry": "A1", "allowed_in": "Raman and infrared", "gruneisen_parameter": 1.11, "slope_cm-1_per_GPa": 4.6, "kinetic_energy_and_motion": "N 86%; stretches Ge–N"}, {"frequency_cm-1": 720, "symmetry": "B2", "allowed_in": "Raman and infrared", "gruneisen_parameter": 1.04, "slope_cm-1_per_GPa": 4.3, "kinetic_energy_and_motion": "N 88%; stretches Ge–N"}, {"frequency_cm-1": 757, "symmetry": "A1", "allowed_in": "Raman and infrared", "gruneisen_parameter": 1.24, "slope_cm-1_per_GPa": 5.4, "kinetic_energy_and_motion": "N 79%, Si 20%; stretches Si–N"}, {"frequency_cm-1": 795, "symmetry": "B2", "allowed_in": "Raman and infrared", "gruneisen_parameter": 1.18, "slope_cm-1_per_GPa": 5.4, "kinetic_energy_and_motion": "N 85%; stretches Si–N"}, {"frequency_cm-1": 831, "symmetry": "A1", "allowed_in": "Raman and infrared", "gruneisen_parameter": 1.03, "slope_cm-1_per_GPa": 4.9, "kinetic_energy_and_motion": "N 88%; stretches Si–N"}, {"frequency_cm-1": 842, "symmetry": "B2", "allowed_in": "Raman and infrared", "gruneisen_parameter": 1.07, "slope_cm-1_per_GPa": 5.2, "kinetic_energy_and_motion": "N 75%, Si 25%; stretches Si–N"}, {"frequency_cm-1": 850, "symmetry": "A1", "allowed_in": "Raman and infrared", "gruneisen_parameter": 1.04, "slope_cm-1_per_GPa": 5.1, "kinetic_energy_and_motion": "N 82%, Si 17%; stretches Si–N"}, {"frequency_cm-1": 875, "symmetry": "B2", "allowed_in": "Raman and infrared", "gruneisen_parameter": 0.98, "slope_cm-1_per_GPa": 4.9, "kinetic_energy_and_motion": "N 84%; stretches Si–N and Ge–N"}], "bulk_modulus_GPa": 174, "percent_change_of_axes_for_1_percent_of_volume": {"a": 0.33, "b": 0.32, "c": 0.35}}, "ground_state": {"method": "r²SCAN", "program": "dft", "energy_above_hull_meV_per_atom": 55, "magnetic_order": "none"}, "notes_on_the_results": {"notes": ["A separate calculation of its harmonic spectrum, by frozen waves, found no imaginary mode at its own wavevectors."]}, "run_times": {"this_property": ["r²SCAN relaxation in a fixed cell, 6 runs (16 atoms, 240 k-points): from 10 s (1 step) to 22 s (5 steps) on 16 vCPUs (AMD EPYC), summing to 1.7 min.", "r²SCAN DFPT Γ-point phonons with their ground state, 3 runs (16 atoms, 54 k-points): 16 to 47 s each on 16 vCPUs, summing to 98 s.", "Together these used 53 vCPU-minutes."]}}